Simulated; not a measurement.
{"formula": "CaNiCu2", "space_group": "R-3m", "property": "Bader charges", "method": {"name": "r²SCAN, with Bader's analysis of the density", "program": "our DFT code", "known_error": "In our tests on over 100 crystals, our DFT code's and VASP's mean charges of an element differed by 0.01 e in the median, and by about 0.3 e at most, in perchlorates, where our DFT code's match a calculation with all the electrons."}, "notes": ["A Bader charge is not an oxidation state: in a salt it's usually smaller, and in an alloy it also counts how the atoms share the space.", "Our own script averages the atoms' charges, and gives any maximum of the density on a bond between two like atoms of a non-metal or metalloid to those atoms.", "Electrons between the atoms, as in an electride, count as an atom's unless the density has a maximum there."], "caution": "The crystal's structure or ground state is in some doubt; see the notes after the results.", "structure": {"cell": {"a": 4.068, "c": 14.572}, "sites": [["Ca", "3a", 0, 0, 0], ["Ni", "3b", 0, 0, 0.5], ["Cu", "6c", 0, 0, 0.1927]], "relaxed_in": "r²SCAN", "starting_structure": "a calculated one from the Alexandria database"}, "values": {"mean_charges_e": {"Ca": 1.4, "Ni": -0.47, "Cu": -0.47}, "mean_basin_volumes_Å3": {"Ca": 14.8, "Ni": 18.7, "Cu": 18.1}}, "ground_state": {"method": "r²SCAN", "program": "our DFT code", "energy_above_hull_meV_per_atom": 61, "magnetic_order": "none"}, "notes_on_the_results": {"notes": ["The remaining notes are on the crystal's structure and ground state.", "Another structure of this formula, one from OQMD in space group R-3m too but with its atoms arranged differently, lies 43 meV per atom below the crystal."]}, "run_times": {"this_property": ["Our DFT code, r²SCAN single point with Bader charges (4 atoms, 3,584 k-points): 23 s on 4 vCPUs (Intel Xeon)."]}}